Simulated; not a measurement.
{"formula": "Y5Ir2Zn", "space_group": "I4/mcm", "property": "Bader charges", "method": {"name": "r²SCAN, with Bader's analysis of the density", "program": "our DFT code", "known_error": "In our tests on over 100 crystals, our DFT code's and VASP's mean charges of an element differed by 0.01 e in the median, and by about 0.3 e at most, in perchlorates, where our DFT code's match a calculation with all the electrons."}, "notes": ["Sites are numbered by element in the order of the structure's list, and are given only where an element's atoms differ by 0.05 e or more.", "A Bader charge is not an oxidation state: in a salt it's usually smaller, and in an alloy it also counts how the atoms share the space.", "Our own script averages the atoms' charges, and gives any maximum of the density on a bond between two like atoms of a non-metal or metalloid to those atoms.", "Electrons between the atoms, as in an electride, count as an atom's unless the density has a maximum there.", "The values leave out spin–orbit coupling."], "structure": {"cell": {"a": 7.695, "c": 13.34}, "sites": [["Y", "4c", 0, 0, 0], ["Y", "16l", 0.1614, 0.6614, 0.1371], ["Ir", "8h", 0.3608, 0.8608, 0], ["Zn", "4a", 0, 0, 0.25]], "relaxed_in": "r²SCAN", "starting_structure": "a calculated one from the Alexandria database"}, "values": {"mean_charges_e": {"Y": 1.42, "Ir": -2.55, "Zn": -1.99}, "charges_of_unlike_sites_e": {"Y1": 1.48, "Y2": 1.41}, "mean_basin_volumes_Å3": {"Y": 18.7, "Ir": 33.5, "Zn": 36.8}}, "ground_state": {"method": "r²SCAN", "program": "our DFT code", "energy_above_hull_meV_per_atom": 30, "magnetic_order": "none"}, "run_times": {"this_property": ["Our DFT code, r²SCAN single point with Bader charges (16 atoms, 245 k-points): 75 s on 4 vCPUs (Intel Xeon)."]}}